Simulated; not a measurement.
{"material": "ZrNi2Al5", "structure_type": "space group I4/mmm", "space_group": "I4/mmm (139)", "method": "Plane-wave PAW DFT, on a perfect, fully ordered crystal. r²SCAN, PBEsol and RPBE each relaxed it at 0 K within its space group, and searched its primitive cell for a lower electronic or magnetic state. Each keeps its own lattice. The main method is r²SCAN, whose lattice and moments any further method takes, with no such search. Spin–orbit coupling is left out unless it's named. Each film or square line is a flawless single crystal at 295 K, with the bulk's bands, and with walls that are assumed to scatter every electron diffusely. Grain boundaries, liners, surface states and confinement are left out, so the narrowest widths only show that model's limit. It's solved in the relaxation-time approximation, in which each state takes the transport time of the nearest patch of the Fermi surface in the bulk's full Boltzmann solution for scattering by phonons. A mean is over 192 evenly spread orientations, as for long grains in series.", "lab_check": "This model passed its lab check on elemental metals' films. With diffuse faces the main method differed from 16 measured rises in resistivity of thin single-crystal films, of 6 elemental metals and nearly all from one laboratory, by 39% on average (12 too low), where our limit for passing is 50%, and gave about half of the one magnet's. It differed from 12 less certain values by a factor of 1.5 on average. An earlier study of this model missed a stricter limit on more films. Lines are unchecked. No compound has a firm check.", "conventional_cell_by_method": {"r²SCAN": {"a_A": 3.9973, "c_A": 14.4872}, "PBEsol": {"a_A": 3.9874, "c_A": 14.4581}, "RPBE": {"a_A": 4.053, "c_A": 14.7011}}, "primitive_cell_in_r²SCAN": {"vectors_A": [[-1.9986, 1.9986, 7.2436], [1.9986, -1.9986, 7.2436], [1.9986, 1.9986, -7.2436]], "fractional_sites": [["Zr", 0.0, 0.0, 0.0], ["Ni", 0.2396, 0.2396, 0.0], ["Ni", 0.7604, 0.7604, 0.0], ["Al", 0.5, 0.5, 0.0], ["Al", 0.6484, 0.1484, 0.5], ["Al", 0.1484, 0.6484, 0.5], ["Al", 0.3516, 0.8516, 0.5], ["Al", 0.8516, 0.3516, 0.5]]}, "largest_difference_from_a_fuller_solution_on_the_Cartesian_axes_at_5_to_20_nm_percent": {"r²SCAN": 2.9, "PBEsol": 2.9, "RPBE": 3.0, "r²SCAN with spin–orbit coupling": 3.2}, "widths_nm": [2, 3, 4, 5, 7, 10, 15, 20, 30, 50], "mean_resistivity_uohm_cm": {"r²SCAN": {"bulk": 16.0, "film": [62.1, 48.5, 41.3, 36.7, 31.2, 26.8, 23.3, 21.4, 19.5, 18.0], "line": [124.0, 88.4, 70.6, 59.8, 47.4, 37.9, 30.4, 26.7, 22.9, 20.0]}, "PBEsol": {"bulk": 16.1, "film": [62.4, 48.7, 41.5, 36.9, 31.3, 27.0, 23.4, 21.5, 19.6, 18.1], "line": [124.0, 88.6, 70.8, 60.0, 47.5, 38.0, 30.5, 26.8, 23.0, 20.1]}, "RPBE": {"bulk": 17.9, "film": [66.0, 51.8, 44.2, 39.4, 33.7, 29.1, 25.4, 23.4, 21.5, 19.9], "line": [129.0, 92.6, 74.2, 63.1, 50.2, 40.4, 32.7, 28.8, 25.0, 22.0]}, "r²SCAN with spin–orbit coupling": {"bulk": 16.1, "film": [62.7, 49.0, 41.7, 37.1, 31.5, 27.1, 23.5, 21.6, 19.7, 18.2], "line": [125.0, 89.2, 71.2, 60.3, 47.8, 38.2, 30.7, 26.9, 23.1, 20.2]}}, "least_and_most_of_the_orientations_tried_in_r²SCAN_uohm_cm": {"film": {"5 nm": [21.5, 71.5], "10 nm": [16.5, 49.8], "20 nm": [13.7, 38.0]}, "line": {"5 nm": [34.0, 115.0], "10 nm": [22.6, 71.2], "20 nm": [16.6, 48.5]}}, "by_top_face_in_r²SCAN_uohm_cm": {"(001), with the current along [100]": {"film": {"5 nm": 21.5, "10 nm": 16.5, "20 nm": 13.7}, "line": {"5 nm": 34.1, "10 nm": 22.6, "20 nm": 16.7}}, "(001), with the current at right angles to [100]": {"film": {"5 nm": 21.5, "10 nm": 16.5, "20 nm": 13.7}, "line": {"5 nm": 34.1, "10 nm": 22.6, "20 nm": 16.7}}, "(100), with the current along [010]": {"film": {"5 nm": 23.9, "10 nm": 17.5, "20 nm": 14.1}, "line": {"5 nm": 34.1, "10 nm": 22.6, "20 nm": 16.7}}, "(100), with the current at right angles to [010]": {"film": {"5 nm": 67.0, "10 nm": 47.8, "20 nm": 37.2}, "line": {"5 nm": 115.0, "10 nm": 70.9, "20 nm": 48.3}}, "(110), with the current along [1-10]": {"film": {"5 nm": 26.6, "10 nm": 19.1, "20 nm": 14.9}, "line": {"5 nm": 35.9, "10 nm": 23.7, "20 nm": 17.2}}, "(110), with the current at right angles to [1-10]": {"film": {"5 nm": 71.5, "10 nm": 49.8, "20 nm": 38.0}, "line": {"5 nm": 115.0, "10 nm": 71.2, "20 nm": 48.5}}, "(101), with the current along [010]": {"film": {"5 nm": 23.2, "10 nm": 17.3, "20 nm": 14.0}, "line": {"5 nm": 34.1, "10 nm": 22.6, "20 nm": 16.6}}, "(101), with the current at right angles to [010]": {"film": {"5 nm": 63.8, "10 nm": 45.5, "20 nm": 35.4}, "line": {"5 nm": 111.0, "10 nm": 68.0, "20 nm": 46.1}}, "(111), with the current along [1-10]": {"film": {"5 nm": 26.2, "10 nm": 18.8, "20 nm": 14.8}, "line": {"5 nm": 35.9, "10 nm": 23.7, "20 nm": 17.2}}, "(111), with the current at right angles to [1-10]": {"film": {"5 nm": 69.0, "10 nm": 48.3, "20 nm": 36.9}, "line": {"5 nm": 113.0, "10 nm": 69.7, "20 nm": 47.4}}}, "mean_resistivity_of_a_10_nm_line": {"range_across_methods_as_percent_of_their_mean": 6.5, "over_copper's_in_the_same_functional": {"r²SCAN": 4.67, "PBEsol": 4.73, "RPBE": 4.66, "r²SCAN with spin–orbit coupling": 4.71}}, "mean_resistivity_of_a_5_nm_line": {"range_across_methods_as_percent_of_their_mean": 5.3, "over_copper's_in_the_same_functional": {"r²SCAN": 4.12, "PBEsol": 4.18, "RPBE": 4.09, "r²SCAN with spin–orbit coupling": 4.16}}, "run_times": ["r²SCAN relaxation of the crystal, with a search for lower electronic states, in the DFT code (8 atoms): 349 s on 32 vCPUs (AMD EPYC).", "PBEsol relaxation of the crystal, with a search for lower electronic states, in the DFT code (8 atoms): 430 s on 32 vCPUs (AMD EPYC 9755).", "RPBE relaxation of the crystal, with a search for lower electronic states, in the DFT code (8 atoms): 395 s on 32 vCPUs (AMD EPYC 9755).", "r²SCAN phonons and phonon-limited resistivity, in the DFT code (8 atoms): 4,724 s on 32 vCPUs (Intel Xeon).", "PBEsol phonons and phonon-limited resistivity, in the DFT code (8 atoms): 135 s on one H100.", "RPBE phonons and phonon-limited resistivity, in the DFT code (8 atoms): 229 s on one H100.", "r²SCAN with spin–orbit coupling phonons and phonon-limited resistivity, in the DFT code (8 atoms): 1,033 s on one H100."]}